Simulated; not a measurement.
{"formula": "Sr6Cr2RuO12", "space_group": "P-1", "property": "electric field gradients and quadrupole couplings", "method": {"name": "r²SCAN+U (U = 1 eV on Cr)", "program": "dft", "known_error": "In our tests on 74 crystals, none a known magnet or with a U, 83 quadrupole couplings lay typically 10% from the measured ones, but small ones can be far off, and in four salts with nearly degenerate d orbitals Fe's Mössbauer splittings were mostly 1.6 to 3 times too large."}, "notes": ["The gradients are for atoms at rest. Vzz is the tensor's principal value of largest size. A coupling is the size of eQVzz/h, for the isotope's tabulated quadrupole moment Q (Stone, IAEA, INDC(NDS)-0833, 2021). A site's number counts its element's sites in the structure's order.", "The gradients are those of the magnetic state, whose order, uneven filling of the orbitals or slight distortion can give a site a gradient or an asymmetry that the structure's symmetry forbids. Where it makes a site's atoms differ, the largest is given. An NQR line leaves out the hyperfine field of that order, which would split it.", "The remaining notes are on the crystal's structure and ground state.", "r²SCAN+U can choose the wrong magnetic order, or give one to a crystal that really has none.", "With a U, an order of the d orbitals can distort a crystal far more than it really does."], "caution": "Some of these results are doubtful; see the notes after them.", "structure": {"cell": {"a": 5.44, "b": 6.847, "c": 8.564, "alpha": 112.11, "beta": 107.66, "gamma": 90.34}, "sites": [["Sr", "2i", 0.1168, 0.7134, 0.2432], ["Sr", "2i", 0.2139, 0.2904, 0.4359], ["Sr", "2i", 0.4521, 0.7078, 0.9033], ["Cr", "2i", 0.3363, 0.9993, 0.6634], ["Ru", "1a", 0, 0, 0], ["O", "1b", 0, 0, 0.5], ["O", "1f", 0.5, 0, 0.5], ["O", "2i", 0.0522, 0.3176, 0.1057], ["O", "2i", 0.1731, 0.0003, 0.8347], ["O", "2i", 0.28, 0.6843, 0.5631], ["O", "2i", 0.328, 0.0004, 0.1685], ["O", "2i", 0.3859, 0.316, 0.7736]], "relaxed_in": "r²SCAN+U (U = 1 eV on Cr)", "starting_structure": "a guess, made by putting other elements into another crystal's structure, and relaxing or resizing it with learned potentials"}, "values": {"sites": {"Sr1": {"Vzz_1e21_V_per_m2": -2.64, "asymmetry": 0.73, "isotope": "87Sr", "quadrupole_coupling_size_MHz": 19.5, "highest_NQR_line_MHz": 3.1}, "Sr2": {"Vzz_1e21_V_per_m2": -3.7, "asymmetry": 0.53, "isotope": "87Sr", "quadrupole_coupling_size_MHz": 27.3, "highest_NQR_line_MHz": 4.44}, "Sr3": {"Vzz_1e21_V_per_m2": -3.22, "asymmetry": 0.93, "isotope": "87Sr", "quadrupole_coupling_size_MHz": 23.7, "highest_NQR_line_MHz": 3.66}, "Cr": {"Vzz_1e21_V_per_m2": -3.42, "asymmetry": 0.48, "isotope": "53Cr", "quadrupole_coupling_size_MHz": 12.4, "highest_NQR_line_MHz": 6.43}, "Ru": {"Vzz_1e21_V_per_m2": -1.22, "asymmetry": 0.68, "isotope": "101Ru", "quadrupole_coupling_size_MHz": 13.6, "highest_NQR_line_MHz": 3.8}, "O1": {"Vzz_1e21_V_per_m2": 7.92, "asymmetry": 0.05, "Vzz_axis": "towards a neighbouring Cr", "isotope": "17O", "quadrupole_coupling_size_MHz": 4.9, "highest_NQR_line_MHz": 1.47}, "O2": {"Vzz_1e21_V_per_m2": -6.63, "asymmetry": 0.44, "Vzz_axis": "at 89° to its shortest bond (to Cr)", "isotope": "17O", "quadrupole_coupling_size_MHz": 4.1, "highest_NQR_line_MHz": 1.19}, "O3": {"Vzz_1e21_V_per_m2": 6.44, "asymmetry": 0.1, "Vzz_axis": "towards a neighbouring Ru", "isotope": "17O", "quadrupole_coupling_size_MHz": 3.98, "highest_NQR_line_MHz": 1.19}, "O4": {"Vzz_1e21_V_per_m2": 7.85, "asymmetry": 0.17, "Vzz_axis": "along its bonds to Cr and Ru", "isotope": "17O", "quadrupole_coupling_size_MHz": 4.86, "highest_NQR_line_MHz": 1.45}, "O5": {"Vzz_1e21_V_per_m2": 3.62, "asymmetry": 0.32, "Vzz_axis": "towards a neighbouring Cr", "isotope": "17O", "quadrupole_coupling_size_MHz": 2.24, "highest_NQR_line_MHz": 0.659}, "O6": {"Vzz_1e21_V_per_m2": 8.04, "asymmetry": 0.1, "Vzz_axis": "along its bonds to Cr and Ru", "isotope": "17O", "quadrupole_coupling_size_MHz": 4.98, "highest_NQR_line_MHz": 1.49}, "O7": {"Vzz_1e21_V_per_m2": 3.56, "asymmetry": 0.31, "Vzz_axis": "towards a neighbouring Cr", "isotope": "17O", "quadrupole_coupling_size_MHz": 2.2, "highest_NQR_line_MHz": 0.649}}}, "ground_state": {"method": "r²SCAN+U", "program": "dft", "energy_above_hull_meV_per_atom": 6, "magnetic_order": "ferrimagnetic", "kind_of_order_is_decided_in_this_method": false}, "notes_on_the_results": {"notes": ["By Löwdin's projections, O1's p orbital along the axis of Vzz holds 1.55 electrons, and the two across it 1.73 each on average; O4's p orbital along the axis of Vzz holds 1.53 electrons, and the two across it 1.70 each on average; O6's p orbital along the axis of Vzz holds 1.53 electrons, and the two across it 1.71 each on average. These counts move charge from anions to cations, so they compare only between sites with like neighbours, and to about 0.03 electron. In our tests an imbalance of under 0.2 electron followed the gradient poorly.", "Where the asymmetry is near 1, Vzz's sign and axis say little.", "The remaining notes are on the crystal's structure and ground state.", "The crystal's relaxation began in space group C2/m with 21 atoms in the primitive cell, and didn't keep that symmetry.", "The magnetic order is undecided, since the lowest states are too close to rank with confidence.", "The electrons with a U may settle in several states, and this is the lowest that a search found in this cell.", "The crystal has moments on Ru, which has no U, and in our tests on such compounds so narrow a gap in r²SCAN+U was typically a seventh of HSE06's.", "The ground state leaves out spin–orbit coupling, which is strong on Ru, and can change or remove the moments, and with them the order and any gap."]}, "run_times": {"this_property": ["r²SCAN+U single point with electric field gradients (21 atoms, 180 k-points, spin-polarised): 65 s on 16 vCPUs (AMD EPYC).", "r²SCAN+U single point (21 atoms, 180 k-points, spin-polarised): 93 s on 16 vCPUs (AMD EPYC).", "Together these used 42 vCPU-minutes."]}}